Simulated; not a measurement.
{"material": "amorphous Ta₅₆Ti₄₄ oxide", "nominal_atomic_percent": {"O": 69.51, "Ta": 17.07, "Ti": 13.41}, "how_its_cells_were_made": "The learned potential PET-MAD-S 1.6 cooled 6 melts of about 100 atoms (starting temperature 3600 to 4200 K) at 80 to 93 K/ps, with its pressure corrected to DFT's, to 45% of their starting temperature, and then to 300 K in a few ps. VASP, in r²SCAN+rVV10 without spin, then relaxed each glass's atoms and volume at 0 K. Springs kept the hot anions from pairing. So fast a quench leaves more disorder than a real glass has, and the composition may really crystallise or unmix.", "cell": "Number 5 of 6. One cell's values scatter about the glass's.", "atoms_in_the_cell": {"O": 71, "Ta": 18, "Ti": 13}, "structure": {"method": "A learned potential's quench, last relaxed in r²SCAN+rVV10 by our DFT code.", "cubic_cell_side_angstrom": 10.918, "positions_angstrom": {"O": [[7.49, 3.74, 10.29], [10.58, 5.37, 8.66], [7.96, 7.88, 1.41], [6.72, 10.3, 8.11], [3.97, 5.79, 1.54], [0.75, 3.56, 5.69], [9.37, 5.72, 2.84], [5.44, 9.55, 4.94], [9.17, 5.85, 5.72], [0.04, 2.9, 3.05], [2.51, 9.27, 5.55], [7.83, 6.05, 8.99], [4.38, 8.25, 7.54], [6.78, 7.92, 6.65], [1.38, 0.29, 9.56], [7.03, 5.41, 4.29], [10.25, 7.05, 10.71], [1.82, 1.57, 7.42], [8.06, 10.34, 2.75], [0.65, 9.2, 0.31], [9.72, 1.82, 1.01], [10.36, 2.52, 9.0], [1.56, 1.19, 4.65], [1.75, 2.89, 10.42], [9.63, 10.62, 8.52], [10.81, 8.24, 4.97], [4.16, 10.91, 6.9], [4.18, 1.23, 3.63], [3.8, 1.76, 9.0], [7.88, 3.69, 7.56], [1.94, 4.03, 7.99], [5.11, 4.48, 10.58], [2.98, 7.56, 3.12], [1.05, 5.71, 4.26], [1.09, 6.53, 1.92], [1.97, 4.04, 1.8], [0.77, 10.39, 6.81], [10.22, 0.4, 4.03], [8.46, 8.49, 9.74], [4.9, 9.76, 2.22], [6.96, 5.0, 1.63], [4.59, 6.98, 5.07], [2.82, 8.0, 0.32], [6.43, 5.42, 6.83], [5.26, 3.37, 8.06], [4.98, 3.6, 2.74], [3.16, 4.44, 4.33], [10.58, 4.06, 0.16], [3.72, 4.96, 6.71], [10.52, 8.71, 2.44], [9.3, 10.28, 0.32], [2.31, 9.97, 2.64], [2.38, 5.74, 10.07], [1.66, 8.56, 8.44], [7.08, 2.04, 1.53], [1.6, 6.62, 6.57], [9.0, 3.17, 4.82], [1.92, 1.29, 1.49], [3.59, 2.28, 5.94], [10.08, 1.53, 6.44], [6.83, 10.28, 0.3], [8.65, 9.67, 5.65], [4.37, 1.78, 0.86], [6.16, 3.09, 5.21], [3.42, 10.52, 10.9], [5.42, 7.72, 0.03], [8.09, 1.25, 10.05], [5.98, 7.57, 2.83], [8.51, 7.71, 4.11], [5.05, 6.08, 8.85], [9.88, 7.88, 7.42]], "Ta": [[1.61, 8.34, 1.89], [1.12, 8.42, 6.49], [1.08, 4.49, 9.59], [2.48, 5.48, 2.79], [5.46, 9.59, 6.83], [3.64, 0.36, 2.08], [4.15, 6.29, 10.67], [8.04, 10.33, 9.46], [9.45, 6.87, 9.0], [9.46, 9.7, 3.92], [0.01, 0.98, 7.93], [7.73, 4.17, 5.67], [6.52, 4.54, 8.74], [2.41, 0.39, 6.01], [2.01, 9.49, 10.02], [9.18, 2.84, 10.43], [5.94, 3.52, 1.18], [4.88, 6.45, 6.85]], "Ti": [[7.56, 6.28, 2.86], [4.56, 2.94, 4.42], [2.94, 1.45, 10.46], [6.23, 8.75, 1.24], [0.71, 2.7, 1.45], [10.72, 2.24, 4.74], [10.16, 6.39, 4.26], [1.91, 4.88, 5.82], [8.12, 0.53, 1.29], [3.51, 2.96, 7.63], [9.55, 8.48, 0.71], [8.45, 7.89, 6.03], [4.64, 8.31, 3.8]]}}, "density": {"method": "The volume that VASP's r²SCAN+rVV10 gave after the learned potential's quench.", "known_error": "It was 4% from the measured density (root mean square) in 45 oxide glasses and dense films.", "g_per_cm3": 6.4}, "thermal_conductivity": {"method": "Calculated by the harmonic theory of Allen and Feldman, in r²SCAN+rVV10 without spin, by our plane-wave PAW DFT code. That relaxed the cell's atoms again at its volume, to 0.003 eV/Å, and found its force constants by perturbation theory, at 500 eV and Γ. They were interpolated to 4×4×4 wavevectors, with the long-ranged forces of the Born charges. A mode's diffusivity sums its couplings to the others by the heat flux, and we gave that sum's delta function a Gaussian's standard deviation of 1.1 meV, which is four spacings of the lower half of the modes. The modes have Bose–Einstein statistics, and the structure is frozen at every temperature. Anharmonicity, the long free paths of sound waves, any electrons' heat and a film's interfaces are left out.", "known_error": "It usually reads low, and it failed its check on films. For about 55 bulk oxide glasses at room temperature, it gave a median 0.8 of the measured value, and 0.65 to 1.1 for eight in ten. About a quarter of those were measured as diffusivities, which we multiplied by our own heat capacities. For 19 oxide and nitride films the median was 0.8 too, but that range was 0.5 to 1.6, and it predicted the changes between one laboratory's films no better than assuming none. In–Zn and In–Ga–Zn oxides read 0.45 to 0.75, and no oxide of Hf or Zr could be checked. Other temperatures are nearly unchecked, and the cold values can be much lower still, as Si₃N₄'s was at 100 K.", "at_300_k_w_per_m_k": 0.806, "along_x_y_and_z_at_300_k_w_per_m_k": [0.802, 0.827, 0.789], "by_temperature_w_per_m_k": {"100 K": 0.379, "150 K": 0.538, "200 K": 0.655, "250 K": 0.742, "300 K": 0.806, "400 K": 0.891, "500 K": 0.941, "600 K": 0.972}}, "dielectric_response": {"method": "Perturbation theory in r²SCAN+rVV10 by our DFT code, on a shifted 2×2×2 mesh, with the ions' part from the harmonic modes at Γ. One soft mode can dominate that part in a cell.", "known_error": "These weren't themselves checked against measurements. In 356 oxide cells both constants were a median 2% above those of a method in VASP, whose static constant erred by about 25% against measured oxides. That one was 1.6 to 1.8 times too high for five of nine films with much La or Zr, and only 0.4 to 0.6 of the four highest measured constants, those of Nb₂O₅, SrTa₂O₆, LaLuO₃ and a bismuth borate.", "electronic_dielectric_constant": 4.82, "static_dielectric_constant": 25.9, "mean_born_charges_e": {"O": -2.59, "Ta": 6.37, "Ti": 5.34}}, "run_times": ["r²SCAN+rVV10 relaxation, perturbation theory with a field and Allen–Feldman sums in our DFT code (102 atoms): 620 s on 16 vCPUs (AMD EPYC)."]}